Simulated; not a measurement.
{"formula": "Bi2MgO4", "space_group": "C2/m", "property": "point defect", "of": {"defect": "Sm on Bi's site"}, "method": {"name": "r²SCAN supercell at one k-point, searched from several starting structures in PBEsol, corrected for its size, and set against HSE06's band edges, with the 4f electrons of Sm held in the core, as many as Sm³⁺ has", "program": "VASP 6.6.1, with our DFT code for the band edges and the permittivity, and pydefect 0.10.1 for the correction", "known_error": "This sort of defect wasn't checked systematically, but donors' levels deeper than 0.1 eV were 0.4 eV from measured ones on average, and anion vacancies' 0.6 eV; any level at which the 4f shell of Sm gains or loses an electron is missing, and so is any charge that needs one, and localised holes were up to 0.8 eV too deep; formation energies were 0.5 eV off for Schottky and Frenkel pairs, nearly all in halides, and a like calculation of neutral oxygen vacancies was 0.8 eV off."}, "notes": ["Charges from +2 to −2 were calculated, in a supercell of 56 atoms whose images lie 9.5 Å apart. There, at one mean-value k-point, away from Γ, VASP relaxed 14 defect structures with PBEsol, and then, with r²SCAN, the best at each charge that the defect held. A relaxation stops, often at its first step in the second functional, once it is predicted to gain under 4 meV more in the first or 8 meV in the second, and that gain is counted. One that runs out of steps may have up to 50 meV left. The size correction (after Kumagai and Oba) uses a static permittivity of 8 to 42 by axis.", "The 4f electrons of Sm are held in the core, so any band edge, level or trapping that they would bring is left out.", "O₂ is taken as no richer than at 1000 K and 1 bar, and all else is at 0 K.", "An electron that might trap itself beside it wasn't sought. Only the nearest neighbours are listed, so longer bonds may be left out. In such a compound of Bi, HSE06's gap may be too wide as well as too narrow, and the levels' depths err with it. The edges' error also passes into the formation energies of charged states, and of those with a shallow or localised carrier."], "caution": "Some of these results are doubtful; see the notes after them.", "values": {"host_band_gap_eV": 3.23, "stable_charges": [1, 0], "transition_levels": [{"charges": "+1/0", "above_valence_band_eV": 0.56, "below_conduction_band_eV": 2.67, "kind": "hole localised at the defect"}], "formation_energy_with_fermi_level_at_valence_band_top_eV": {"+2": 0.48, "+1": 0.32, "0": 0.88}, "formation_energy_with_fermi_level_in_mid_gap_eV": 0.88, "growth_for_these_energies": {"favours_the_defect": "most", "chemical_potentials_from_elements_at_0_K_eV": {"Sm": -6.14, "Bi": 0.0}, "in_equilibrium_with": ["the phases into which the crystal would decompose, in its place", "solid Bi₂O₃ from the Materials Project", "solid SmBiO₃ from Alexandria"]}, "unpaired_electrons_outside_4f_shells": {"+1": 1, "0": 0}}, "structure": {"cell": {"a": 10.306, "b": 3.365, "c": 6.701, "beta": 115.17}, "sites": [["Bi", "4i", 0.2051, 0, 0.2265], ["Mg", "2c", 0, 0, 0.5], ["O", "4i", 0.1679, 0, 0.8056], ["O", "4i", 0.3779, 0, 0.5502]], "relaxed_in": "r²SCAN", "starting_structure": "a calculated one from the Materials Project"}, "ground_state": {"method": "r²SCAN", "program": "our DFT code", "energy_above_hull_meV_per_atom": 49, "magnetic_order": "none"}, "notes_on_the_results": {"notes": ["Aligned by the mean electrostatic potential, HSE06's valence-band top lies 0.50 eV below r²SCAN's, and its conduction-band bottom 0.21 eV above r²SCAN's, whose gap is 2.53 eV with the supercell's settings. These values leave out spin–orbit coupling, which narrows the ground state's gap by 0.08 eV. Unless it is said below, a deep level stays put while those edges move, so its depth changes by that edge's shift.", "At the level (+1/0) the hole is localised on and around one Bi (one with 5 O neighbours). Its energy is taken from the orbital that it empties, in the distorted cell with that orbital filled, since r²SCAN would spread it out, and moves with the valence-band top from r²SCAN to HSE06. In our tests holes that spread this far over their neighbours came out 0.2 to 0.3 eV too deep in a cell of the usual size.", "At a charge of 0, it has 6 O at 2.27 to 2.53 Å, where Bi had 6 O at 2.14 to 2.68 Å. At a charge of +1 the defect has the localised hole. 25% of its orbital is on one Bi, with 56% in all on four O nearby. The Bi's 5 bonds to O, of 2.19 to 2.58 Å, shorten by between 0.02 and 0.29 Å.", "At a charge of +2 it or the atoms near it can rearrange, but the best such structure that was found misses being stable by 0.17 eV where it comes nearest: it has 6 O at 2.25 to 2.61 Å, where Bi had 4 O at 2.14 to 2.63 Å, and lies 0.5 Å off the site, and two O have formed a bond of 1.52 Å.", "These energies put the crystal 49 meV per atom above its competing phases of other formulas, so it is taken as level with them, which narrows the chemical potentials' range or fixes them.", "The following capture's numbers are only for information, and aren't settled, since the carrier is loosely trapped, and in GaN such a one's emission came out 0.8 eV too low. At a charge of +1 the defect can capture an electron from the conduction-band bottom, which frees 2.67 eV. The atoms then move, by 3.4 amu^½ Å in mass-weighted distance, and give 0.92 eV to phonons, so the emission peaks at 1.75 eV. Of that relaxation, 0.35 eV is the correction for the cell's size, mostly for the ions' polarisation beyond it. The motion and its forces are only those within the cell. By the forces that set off that motion, the phonons' mean energy is 52 meV, and so the Huang–Rhys factor is 18. That makes the band 0.51 eV wide at half its height in the cold, and 0.59 eV at 300 K. The two states' parabolas cross 0.83 eV up, which is the classical barrier to capture without light. Any error in HSE06's gap passes into these energies.", "By this method a hole also traps itself in the perfect crystal, by 0.36 eV, so no more than the rest of its depth binds it to the defect.", "The remaining notes are on the crystal's structure and ground state.", "The crystal's relaxation began in space group C2/m with 14 atoms in the primitive cell, and ended within 0.03 Å of a smaller cell in that group.", "Another structure of this formula, one built by analogy with a form of MgSb₂O₄, in space group P4_2/mbc, lies 39 meV per atom below the crystal.", "Without spin–orbit coupling, a wide gap in r²SCAN of an oxide of Bi is typically within about 10% of the measured edge of absorption."]}, "run_times": {"this_property": ["Our DFT code, r²SCAN single point, 2 runs (7 atoms): 7 s (108 k-points) and 19 s (450 k-points) on 4 vCPUs.", "Our DFT code, HSE06 single point with band energies (7 atoms, 108 k-points, bands at 3 k-points): 45 s on 16 vCPUs (Intel Xeon).", "Our DFT code, r²SCAN single point with band energies (7 atoms, 225 k-points, bands at 4 k-points): 9 s on 4 vCPUs (Intel Xeon Platinum 8488C).", "Our DFT code, r²SCAN DFPT Γ-point phonons, permittivity and Born charges with their ground state (7 atoms, 108 k-points, further k-points of its own for the field's response): 13 s on 16 vCPUs (AMD EPYC).", "pydefect, finite-size charge corrections, 19 runs: 2 to 7 s each on 4 vCPUs, summing to 68 s.", "Its runs, timed or not, include those on the perfect crystal, and any on an element, but not those behind its hull of competing phases."]}}